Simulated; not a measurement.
{"formula": "BiGaTeO6", "space_group": "P312", "property": "effective masses", "method": {"name": "r²SCAN without spin–orbit coupling or phonons, as the bare bands' conductivity masses, averaged over each edge's carriers at 300 K", "program": "The DFT code and BoltzTraP2 26.3.1", "known_error": "Without spin–orbit coupling, masses in compounds of Tl, Pb, Bi, Po or At can be far off, and in our tests on two lead chalcogenides were about four times the measured ones or more."}, "notes": ["A carrier's mass is the harmonic mean over directions.", "The distance to the next band is the least at one k-point, among the states within 0.1 eV of the edge.", "Spin–orbit coupling on its heavy atoms can change the masses markedly.", "Coordinates of k are in the reciprocal axes of the conventional cell.", "The remaining notes are on the crystal's structure and ground state.", "With spin–orbit coupling a gap in r²SCAN is usually too narrow, so it needn't be nearer the real one than the gap without."], "structure": {"cell": {"a": 5.163, "c": 5.009}, "sites": [["Bi", "1a", 0, 0, 0], ["Ga", "1d", "1/3", "2/3", 0.5], ["Te", "1f", "2/3", "1/3", 0.5], ["O", "6l", 0.3741, 0.0074, 0.2854]], "relaxed_in": "r²SCAN", "starting_structure": "a calculated one from the Open Quantum Materials Database"}, "values": {"electron_mass_mₑ": 0.55, "electron_masses_by_direction_mₑ": {"in the ab plane": 0.5, "along c": 0.7}, "electron_density_of_states_mass_mₑ": 0.54, "effective_density_of_conduction_states_at_300_K_per_cm3": 1e+19, "conduction_bottom_at": "A", "distance_to_the_next_conduction_band_eV": 1.73, "hole_mass_mₑ": 0.67, "hole_masses_by_direction_mₑ": {"in the ab plane": 0.8, "along c": 0.5}, "hole_density_of_states_mass_mₑ": 1.0, "effective_density_of_valence_states_at_300_K_per_cm3": 2.7e+19, "valence_top_at": "near k = (0.34, 0.33, 0.17)", "distance_to_the_next_valence_band_eV": 1.2}, "ground_state": {"method": "r²SCAN", "program": "dft", "energy_above_hull_meV_per_atom": 0, "magnetic_order": "none"}, "notes_on_the_results": {"notes": ["The remaining notes are on the crystal's structure and ground state.", "Without spin–orbit coupling, a wide gap in r²SCAN of an oxide of Bi is typically within about 10% of the measured edge of absorption."]}, "run_times": {"this_property": ["r²SCAN single point with band energies, 4 runs (9 atoms, 96 k-points): from 6 s (bands at 1 k-point) to 48 s (bands at 206 k-points) on 4 vCPUs, summing to 1.9 min.", "r²SCAN single point with band energies, 2 runs (9 atoms, 96 k-points, bands at 320 k-points): 8 to 15 s each on 16 vCPUs.", "BoltzTraP2, band interpolation and Boltzmann transport (9 atoms, 2 bands, 431 irreducible k-points): 5 s on 4 vCPUs (Intel Xeon).", "Together these used 14 vCPU-minutes."]}}